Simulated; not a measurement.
{"formula": "Y3Ru2Ir", "space_group": "P4/mmm", "property": "Mössbauer parameters", "of": {"nucleus": "99Ru"}, "method": {"name": "r²SCAN", "program": "dft", "known_error": "In our tests its isomer shifts missed 11 measured ones by 0.06 mm/s on average, of a range of 1.9."}, "notes": ["The parameters are for atoms at rest. Velocities are for the γ ray of 89.4 keV. The coupling is eQVzz, for the excited level's tabulated quadrupole moment Q of +231 mb (Stone, IAEA, INDC(NDS)-0833, 2021).", "The isomer shift is against Ru metal, from the density at the nucleus by a straight line that is fitted to the measured shifts of 11 sites. Four of those are complex ions, which we calculated in salts of our own choice. We haven't compared this nucleus's calculated couplings with measured ones.", "Spin–orbit coupling is left out, which can move the gradients at and beside Ir. In our tests it moved some heavy elements' by next to nothing, and Bi's in Bi₂Se₃ by over half."], "caution": "Some of these results are doubtful; see the notes after them.", "values": {"sites": {"Ru": {"isomer_shift_mm_per_s": -0.2, "quadrupole_coupling_mm_per_s": 0.07}}}, "structure": {"cell": {"a": 3.4, "c": 10.178}, "sites": [["Y", "1a", 0, 0, 0], ["Y", "2g", 0, 0, 0.3309], ["Ru", "2h", 0.5, 0.5, 0.1666], ["Ir", "1d", 0.5, 0.5, 0.5]], "relaxed_in": "r²SCAN", "starting_structure": "a calculated one from the Alexandria database"}, "ground_state": {"method": "r²SCAN", "program": "dft", "energy_above_hull_meV_per_atom": 52, "magnetic_order": "none"}, "notes_on_the_results": {"notes": ["At Ru, a coarser mesh of k-points changes the quadrupole coupling by 0.02 mm/s.", "So its gradient, in 10²¹ V/m², isn't given as a value: Vzz = +0.89 along c and η = 0.", "By Löwdin's projections, Ru's d orbitals hold 7.57 electrons, and dxy + dx²−y² − (dxz + dyz)/2 − dz² is +0.02, with z along the axis of Vzz. These counts move charge from anions to cations, so they compare only between sites with like neighbours, and to about 0.03 electron. A positive imbalance makes Vzz more positive, but uneven p orbitals, which aren't counted, often outweigh it."]}, "run_times": {"this_property": ["r²SCAN single point with electric field gradients (6 atoms, 3,380 k-points): 13 s on 16 vCPUs (AMD EPYC).", "r²SCAN single point with electric field gradients (6 atoms, 1,568 k-points): 21 s on 4 vCPUs (AMD EPYC).", "r²SCAN single point (6 atoms, 726 k-points): 15 s on 4 vCPUs (AMD EPYC).", "Together these used 5.9 vCPU-minutes."]}}